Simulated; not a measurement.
{"formula": "Al2SbAs", "space_group": "P-4m2", "property": "a dopant's or impurity's charge states, levels and formation energy", "of": {"defect": "C on Al's site"}, "series": ["Guests on Al's site in Al2SbAs (P-4m2)", "C on Al's site in different crystals"], "results": {"r²SCAN+rVV10": {"method": {"name": "r²SCAN+rVV10 supercell at one k-point, searched from several starting structures in PBEsol, corrected for its size, and set against HSE06's band edges, with the energies of the states that are stable or nearly so from a larger supercell of 96 atoms at four k-points", "program": "VASP 6.6.1 for the supercells and the alignment of the band edges, and our DFT code for the host's permittivities, gap in HSE06 and competing phases, with our own scripts for the search, the relaxations and the size correction", "known_error": "As it's run here, 16 levels of single donors were 0.12 eV from measured ones on average, or 39% of their mean depth. It gave no value for 4 more, which may be the harder ones. The tests of the method as it's run here weren't blind: the calculation, and our rules for which values count, were refined after results on those cases had been seen, though nothing was fitted to them. With earlier builds and no larger supercell, a blind test missed our pass mark on 20 donors, whose depths were 0.15 eV from measured ones on average (75% of the mean depth). Formation energies were checked only for 8 interstitial 3d metals in Si, and were 0.43 eV (16%) from measured ones on average, and mostly too low.", "formation_energies": "They are VASP's, all raised by 0.06 eV, which is our DFT code's difference from it on single points at a charge of +1, each with its own elements. That is because VASP's PAW files here are lighter."}, "values": {"host_band_gap_in_HSE06_eV": 1.33, "stable_charges": [1, 0, -1], "transition_levels": [{"charges": "+1/0", "above_valence_band_eV": 0.81, "below_conduction_band_eV": 0.52}, {"charges": "0/-1", "above_valence_band_eV": 1.17, "below_conduction_band_eV": 0.17}], "formation_energy_with_fermi_level_at_valence_band_top_eV": {"+1": 3.77, "0": 4.58, "-1": 5.75}, "formation_energy_with_fermi_level_in_mid_gap_eV": 4.44, "growth_for_these_energies": {"favours_the_defect": "most", "chemical_potentials_from_elements_at_0_K_eV": {"C": 0.0, "Al": -0.48}, "in_equilibrium_with": ["the phases into which the crystal would decompose, in its place", "elemental C", "elemental Sb", "solid AlSb from the Materials Project"]}, "unpaired_electrons": {"+1": 0, "0": 1, "-1": 0}}, "bader_charges": {"method": "Bader's partition of r²SCAN+rVV10's density in our DFT code, on VASP's structures and spins, in units of e. They are usually much smaller than formal charges.", "by_the_cell's_charge": {"+1": {"guest": -0.94, "atom_that_it_replaces": 1.99, "nearest_neighbours": [{"element": "Sb", "count": 2, "mean_charge": -0.92, "in_the_perfect_crystal": -1.91}, {"element": "As", "count": 2, "mean_charge": -1.15, "in_the_perfect_crystal": -2.06}]}, "0": {"guest": -0.84, "atom_that_it_replaces": 1.99, "nearest_neighbours": [{"element": "Sb", "count": 2, "mean_charge": -1.07, "in_the_perfect_crystal": -1.91}, {"element": "As", "count": 2, "mean_charge": -1.34, "in_the_perfect_crystal": -2.06}]}, "−1": {"guest": -0.73, "atom_that_it_replaces": 1.99, "nearest_neighbours": [{"element": "Sb", "count": 2, "mean_charge": -1.19, "in_the_perfect_crystal": -1.91}, {"element": "As", "count": 2, "mean_charge": -1.53, "in_the_perfect_crystal": -2.06}]}}}, "second_code": {"method": "Our DFT code repeated the stable states in r²SCAN+rVV10 as single points on VASP's structures and spins, with its own PAW files and its own energies of the elements. It then searched each for a lower electronic state, with the spin free and the atoms held. The structures, the band edges, any change in a larger supercell and any hydrogen-like estimate are taken from the first calculation, so those aren't checked.", "levels_above_valence_band": {"(+1/0)": {"VASP_eV": 0.81, "dft_eV": 0.83, "difference_as_percent_of_the_gap": 1.2}, "(0/−1)": {"VASP_eV": 1.17, "dft_eV": 1.18, "difference_as_percent_of_the_gap": 1.1}}, "formation_energy_from_the_elements_in_mid_gap": {"VASP_eV": 4.86, "dft_eV": 4.92, "difference_as_percent": 1.2}, "search_by_charge": {"+1": "It found no state more than 0.05 eV lower.", "0": "It found no state more than 0.05 eV lower.", "−1": "It found no state more than 0.05 eV lower."}}, "g0w0": {"method": "Our DFT code ran G₀W₀ from r²SCAN, without spin–orbit coupling, on the host's own cell, with a k-mesh of 4×4×3, and on the defect's closed shells, with the supercell's 48 sites and one k-point. A closed shell's quasiparticle gives the level with the atoms held, and our own code corrects that for the cell's size, taking its charge as a point. VASP's energy of the relaxation that follows is added where an electron leaves, and subtracted where one arrives. A level that takes several electrons at once is the mean of its steps. These levels weren't converged in the cell's size or checked against measurements, and a d or f level can depend strongly on the functional from which G₀W₀ starts.", "host's_gap_eV": 1.6, "levels": {"(+1/0)": {"r²SCAN+rVV10's_level_as_percent_of_HSE06's_gap": 61, "G₀W₀'s_level_above_its_valence_band_eV": 0.98, "as_percent_of_its_gap": 62, "steps": [{"from_charge": 1, "to_charge": 0, "G₀W₀'s_level_with_the_atoms_held_eV": 1.16, "r²SCAN+rVV10's_relaxation_energy_eV": 0.16, "change_in_a_larger_supercell_eV": -0.01}]}}}}, "HSE06": {"method": {"name": "HSE06 supercell at one k-point, with the atoms relaxed from where r²SCAN+rVV10 left them after a search in PBEsol, and corrected for its size, with r²SCAN+rVV10's changes of energy in a larger supercell of 96 atoms at four k-points", "program": "Our DFT code, after the semilocal runs in VASP 6.6.1, with our own scripts for the search, the relaxations and the size correction", "known_error": "As it's run here, 19 levels of single donors were 0.10 eV from measured ones on average, or 32% of their mean depth. It gave no value for 1 more, which may be the harder ones. The tests of the method as it's run here weren't blind: the calculation, and our rules for which values count, were refined after results on those cases had been seen, though nothing was fitted to them. With an earlier build of VASP, no larger supercell and the atoms held, a blind test missed our pass mark on 20 donors, whose depths were 0.13 eV from measured ones on average (59% of the mean depth)."}, "values": {"host_band_gap_eV": 1.34, "stable_charges": [1, 0, -1], "transition_levels": [{"charges": "+1/0", "above_valence_band_eV": 0.9, "below_conduction_band_eV": 0.44}, {"charges": "0/-1", "above_valence_band_eV": 1.21, "below_conduction_band_eV": 0.13}], "capture_of_a_carrier": {"check_of_the_relaxation_energy": {"method": "r²SCAN+rVV10 in VASP, on its own structures, corrected for each cell's size", "in_the_first_supercell_at_one_k_point_eV": 0.12, "in_96_atoms_with_four_k_points_eV": 0.16}, "charge_before": 0, "captures": "hole", "zero_phonon_line_eV": 0.9, "relaxation_energy_eV": 0.16, "mean_phonon_energy_meV": 31, "huang_rhys_factor": 5.2, "classical_barrier_to_nonradiative_capture_eV": 0.83, "emission_peak_if_radiative_eV": 0.73, "emission_width_at_300_K_eV": 0.23}}}, "DD-RSH-CAM": {"method": {"name": "DD-RSH-CAM supercell at one k-point, with the atoms relaxed from where r²SCAN+rVV10 left them after a search in PBEsol, and corrected for its size, with r²SCAN+rVV10's changes of energy in a larger supercell of 96 atoms at four k-points", "program": "Our DFT code, after the semilocal runs in VASP 6.6.1, with our own scripts for the search, the relaxations and the size correction", "known_error": "As it's run here, 20 levels of single donors were 0.15 eV from measured ones on average, or 50% of their mean depth, and mostly too deep. The tests of the method as it's run here weren't blind: the calculation, and our rules for which values count, were refined after results on those cases had been seen, though nothing was fitted to them. With an earlier build of VASP, no larger supercell and the atoms held, a blind test missed our pass mark on 17 donors, whose depths were 0.19 eV from measured ones on average (79% of the mean depth)."}, "values": {"host_band_gap_eV": 1.42, "stable_charges": [1, 0, -1], "transition_levels": [{"charges": "+1/0", "above_valence_band_eV": 0.86, "below_conduction_band_eV": 0.56}, {"charges": "0/-1", "above_valence_band_eV": 1.19, "below_conduction_band_eV": 0.23}], "capture_of_a_carrier": {"check_of_the_relaxation_energy": {"method": "r²SCAN+rVV10 in VASP, on its own structures, corrected for each cell's size", "in_the_first_supercell_at_one_k_point_eV": 0.12, "in_96_atoms_with_four_k_points_eV": 0.16}, "charge_before": 0, "captures": "hole", "zero_phonon_line_eV": 0.86, "relaxation_energy_eV": 0.16, "mean_phonon_energy_meV": 31, "huang_rhys_factor": 5.2, "classical_barrier_to_nonradiative_capture_eV": 0.75, "emission_peak_if_radiative_eV": 0.7, "emission_width_at_300_K_eV": 0.23}}}}, "formation_energy_from_the_elements_in_mid_gap": {"about": "The guest comes from its element at 0 K, and any atom that it replaces returns to its own, so no compound limits their chemical potentials. The Fermi level is in the middle of HSE06's gap, and each method has its own lowest charge there. The elements have r²SCAN's structures and magnetic orders in each method, but for weak moments and moves worth under 0.05 eV, and any change that r²SCAN found in a larger supercell is added in each. Unless it's noted otherwise, the r²SCAN and rev-vdW-DF2 values are VASP's, shifted by our DFT code's difference from it on single points in r²SCAN. The HSE06 value comes from the same code and supercells as its levels, with no dispersion forces. The rev-vdW-DF2 value comes from single points in VASP on r²SCAN's structures and spins, at each charge within 0.5 eV of the lowest in r²SCAN. HSE06's and rev-vdW-DF2's formation energies haven't been checked against measurements.", "r²SCAN+rVV10": {"program": "VASP, shifted towards our DFT code", "charge": 1, "energy_eV": 4.92}, "HSE06": {"program": "our DFT code", "charge": 1, "energy_eV": 5.07, "by_charge_with_fermi_level_at_valence_band_top_eV": {"+1": 4.39, "0": 5.29, "−1": 6.5}}, "rev-vdW-DF2": {"program": "VASP, shifted towards our DFT code", "charge": 1, "energy_eV": 4.37}, "agreement": {"on_the_sign": "they agree", "spread_eV": 0.7, "spread_as_percent_of_the_mean_size": 15}}, "explaining_quantities": {"about": "These are for the first supercell, and the charges that came out stable, except those whose energy is only an estimate. Each functional relaxes from the last one's structure, and stops once it's predicted to gain under 8 meV more (16 in r²SCAN, after its first step), so distances may be a few hundredths of an Å off its own minimum, or still the last one's. One k-point can split bonds that should be equal, by as much as 6% for a soft centre in a narrow gap, and so a splitting of that size doesn't show a real distortion. A guest's move off its site may be false too. Orbitals are Kohn–Sham ones at the supercell's one k-point, which misses the band edges, and count from that functional's own valence-band top with no correction for the cell's charge, so they aren't transition levels. The nearest atoms needn't all be bonded.", "host_band_edges_on_r²SCAN+rVV10's_structure_with_the_mean_potentials_aligned": {"r²SCAN+rVV10": {"valence_band_top_eV": 0.0, "conduction_band_bottom_eV": 1.02}, "HSE06": {"valence_band_top_eV": -0.25, "conduction_band_bottom_eV": 1.08}}, "host_static_permittivity_in_r²SCAN_principal_values": [11.1, 11.1, 11.2], "r²SCAN+rVV10": {"moments_and_shares": "within VASP's atomic spheres", "nearest_atoms_of_the_replaced_atom_Å": {"As": [2.49, 2.5], "Sb": [2.63, 2.63]}, "by_charge": {"+1": {"nearest_atoms_Å": {"As": [2.13, 2.13], "Sb": [2.28, 2.28]}, "guest_off_its_site_Å": 0.04, "largest_move_of_a_host_atom_Å": 0.4, "the_cell's_moment_μB": 0, "highest_filled_orbital": {"eV": -0.33, "percent_on_the_guest": 0}, "lowest_empty_orbital": {"eV": 0.81, "percent_on_the_guest": 23}}, "0": {"nearest_atoms_Å": {"As": [2.19, 2.2], "Sb": [2.3, 2.3]}, "guest_off_its_site_Å": 0.04, "largest_move_of_a_host_atom_Å": 0.33, "the_cell's_moment_μB": 1, "moment_on_the_guest_μB": 0.12, "highest_filled_orbital": {"eV": 0.65, "percent_on_the_guest": 23}, "lowest_empty_orbital": {"eV": 0.94, "percent_on_the_guest": 22}}, "-1": {"nearest_atoms_Å": {"As": [2.27, 2.28], "Sb": [2.31, 2.32]}, "guest_off_its_site_Å": 0.02, "largest_move_of_a_host_atom_Å": 0.31, "the_cell's_moment_μB": 0, "highest_filled_orbital": {"eV": 0.75, "percent_on_the_guest": 22}, "lowest_empty_orbital": {"eV": 1.51, "percent_on_the_guest": 9}}}}, "HSE06": {"moments_and_shares": "Hirshfeld's and Voronoi's, in our DFT code", "nearest_atoms_of_the_replaced_atom_Å": {"As": [2.5, 2.5], "Sb": [2.62, 2.62]}, "by_charge": {"+1": {"nearest_atoms_Å": {"As": [2.13, 2.13], "Sb": [2.27, 2.27]}, "guest_off_its_site_Å": 0.03, "largest_move_of_a_host_atom_Å": 0.39, "the_cell's_moment_μB": 0, "highest_filled_orbital": {"eV": -0.36, "percent_on_the_guest": 0}, "lowest_empty_orbital": {"eV": 1.27, "percent_on_the_guest": 12}}, "0": {"nearest_atoms_Å": {"As": [2.19, 2.2], "Sb": [2.29, 2.29]}, "guest_off_its_site_Å": 0.03, "largest_move_of_a_host_atom_Å": 0.33, "the_cell's_moment_μB": 1, "moment_on_the_guest_μB": 0.12, "highest_filled_orbital": {"eV": 0.79, "percent_on_the_guest": 13}, "lowest_empty_orbital": {"eV": 1.35, "percent_on_the_guest": 12}}, "-1": {"nearest_atoms_Å": {"As": [2.28, 2.29], "Sb": [2.31, 2.31]}, "guest_off_its_site_Å": 0.02, "largest_move_of_a_host_atom_Å": 0.31, "the_cell's_moment_μB": 0, "highest_filled_orbital": {"eV": 0.84, "percent_on_the_guest": 13}, "lowest_empty_orbital": {"eV": 1.85, "percent_on_the_guest": 4}}}}, "DD-RSH-CAM": {"moments_and_shares": "Hirshfeld's and Voronoi's, in our DFT code", "nearest_atoms_of_the_replaced_atom_Å": {"As": [2.5, 2.5], "Sb": [2.62, 2.62]}, "by_charge": {"+1": {"nearest_atoms_Å": {"As": [2.13, 2.13], "Sb": [2.27, 2.27]}, "guest_off_its_site_Å": 0.03, "largest_move_of_a_host_atom_Å": 0.4, "the_cell's_moment_μB": 0, "highest_filled_orbital": {"eV": -0.36, "percent_on_the_guest": 0}, "lowest_empty_orbital": {"eV": 1.29, "percent_on_the_guest": 12}}, "0": {"nearest_atoms_Å": {"As": [2.19, 2.2], "Sb": [2.29, 2.29]}, "guest_off_its_site_Å": 0.03, "largest_move_of_a_host_atom_Å": 0.33, "the_cell's_moment_μB": 1, "moment_on_the_guest_μB": 0.12, "highest_filled_orbital": {"eV": 0.69, "percent_on_the_guest": 12}, "lowest_empty_orbital": {"eV": 1.38, "percent_on_the_guest": 11}}, "-1": {"nearest_atoms_Å": {"As": [2.28, 2.28], "Sb": [2.3, 2.31]}, "guest_off_its_site_Å": 0.02, "largest_move_of_a_host_atom_Å": 0.32, "the_cell's_moment_μB": 0, "highest_filled_orbital": {"eV": 0.75, "percent_on_the_guest": 12}, "lowest_empty_orbital": {"eV": 1.92, "percent_on_the_guest": 4}}}}}, "structure": {"host": {"relaxed_in": "r²SCAN+rVV10", "relaxed_by": "our DFT code", "cell": {"a": 4.179, "c": 5.918}, "sites": [["Al", "2g", 0, 0.5, 0.2691], ["Sb", "1a", 0, 0, 0], ["As", "1c", 0.5, 0.5, 0.5]], "starting_structure": "an ordered model of a disordered alloy, made by putting other elements into a structure from the Materials Project or the Crystallography Open Database and relaxing it with the learned potential PET-OMat"}, "defect_in_r²SCAN+rVV10": {"supercell_vectors_Å": [[-4.179, -8.358, -5.918], [4.179, -8.358, 5.918], [-8.358, 4.179, 5.918]], "the_16_nearest_atoms_from_the_guest_by_charge_Å": {"+1": [["As", -1.76, 0.0, 1.21], ["As", 1.77, -0.01, 1.2], ["Sb", -0.01, 1.85, -1.33], ["Sb", 0.01, -1.85, -1.34], ["Al", -1.98, 2.08, 2.69], ["Al", 1.98, -2.11, 2.68], ["Al", 1.99, 2.09, 2.7], ["Al", -2.01, -2.09, 2.69], ["Al", 4.08, -0.02, -0.06], ["Al", -4.09, 0.03, 0.03], ["Al", -0.03, -4.16, 0.06], ["Al", 0.0, 4.16, 0.08], ["Al", -2.08, -2.0, -3.09], ["Al", 2.06, 2.03, -3.09], ["Al", -2.09, 2.02, -3.1], ["Al", 2.07, -2.03, -3.11]], "0": [["As", 1.83, -0.01, 1.2], ["As", -1.83, 0.0, 1.21], ["Sb", 0.01, -1.85, -1.36], ["Sb", 0.0, 1.86, -1.36], ["Al", 2.0, -2.07, 2.67], ["Al", 2.01, 2.06, 2.68], ["Al", -2.03, 2.05, 2.68], ["Al", -2.05, -2.06, 2.67], ["Al", 4.09, -0.02, -0.02], ["Al", -4.12, 0.02, 0.06], ["Al", -0.03, -4.14, 0.04], ["Al", -0.01, 4.14, 0.05], ["Al", -2.06, -2.01, -3.09], ["Al", 2.04, 2.04, -3.09], ["Al", -2.06, 2.04, -3.09], ["Al", 2.05, -2.05, -3.11]], "-1": [["As", 1.93, -0.01, 1.19], ["As", -1.94, -0.01, 1.2], ["Sb", 0.01, -1.85, -1.39], ["Sb", 0.01, 1.85, -1.39], ["Al", 2.05, 2.03, 2.65], ["Al", 2.04, -2.03, 2.66], ["Al", -2.07, 2.01, 2.66], ["Al", -2.08, -2.03, 2.65], ["Al", -0.01, 4.11, 0.02], ["Al", 0.0, -4.11, 0.02], ["Al", 4.14, -0.01, 0.02], ["Al", -4.17, 0.0, 0.08], ["Al", -2.04, -2.04, -3.1], ["Al", -2.04, 2.06, -3.1], ["Al", 2.03, 2.05, -3.11], ["Al", 2.03, -2.06, -3.11]]}}}, "notes": {"on all the methods": ["Charges from +1 to −1 were calculated, in a supercell of 48 atoms whose images lie 11.1 Å apart. There, at one mean-value k-point, away from Γ, VASP relaxed 32 defect structures with PBEsol, and then, with r²SCAN+rVV10, the best at each charge that the defect held. A relaxation stops, often at its first step in the second functional, once it is predicted to gain under 4 meV more in the first or 8 meV in the second (16 after its first step), and that gain is counted. One that runs out of steps may have up to 50 meV left. The size correction (after Kumagai and Oba) uses a static permittivity of 11.1 to 11.2 by axis. Of the structures in PBEsol, 20 began from random distortions, at charges of +1, 0 and −1. Where PBEsol left other forms near the best there, the lowest few were relaxed in r²SCAN+rVV10 too. That stage found no clearly lower state that is counted.", "Only the nearest neighbours are listed, so longer bonds may be left out.", "Every value leaves out spin–orbit coupling, which in r²SCAN+rVV10 narrows the host's gap by 0.17 eV (17%).", "The host was relaxed with its symmetry kept. On a coarser k-mesh that both codes took, VASP's gap with the supercell's PAW files differs from our DFT code's in HSE06 by +0.025 eV (+1.9%), and in DD-RSH-CAM by +0.101 eV (+7.2%). The conduction-band bottom is set by our DFT code's gap, so depths below it from VASP's cells would change by as much against VASP's own.", "DD-RSH-CAM's share of exact exchange comes from the electronic permittivity in r²SCAN, and wasn't made self-consistent. Fitted to the screening in the random-phase approximation on r²SCAN's bands, its inverse range is 1.17 Å⁻¹.", "The search can still miss a lower structure. In 91 settled defects of a random sample, twelve further random starting structures at each charge that they held lowered the least energy at some Fermi level by over 0.1 eV in 11, in r²SCAN's first supercell. The median of those falls was 0.4 eV (17% of the gap), and the largest 1.9 eV. Counting unstable charges too, 27 of 424 states fell by over 0.1 eV. This record's values include no such further random structures.", "To scale any error here, 0.1 eV is 7.5% of this crystal's gap in HSE06. The tests and other runs of ours that the methods' notes cite mostly used earlier builds of the programs."], "on r²SCAN+rVV10": ["Aligned by the mean electrostatic potential, HSE06's valence-band top lies 0.25 eV below r²SCAN+rVV10's, and its conduction-band bottom 0.06 eV above r²SCAN+rVV10's, whose gap is 1.02 eV with the supercell's settings. Unless it is said below, a deep level stays put while those edges move, so its depth changes by that edge's shift.", "With r²SCAN+rVV10, VASP also relaxed the states that are stable or nearly so in a larger supercell, of 96 atoms whose images lie 14.5 Å apart, and corrected them likewise. That changed their energies by −0.01 eV at +1, −0.02 eV at 0 and −0.04 eV at −1. In that cell they and the perfect crystal were last relaxed with four k-points in place of one, which by itself changed their energies by up to 0.13 eV. The results include those changes, while the structures and the relaxation that follows a capture are the first cell's. Any other charge takes the change of the nearest one that was repeated. Counting from the valence-band top, the first cell alone gave (+1/0) at 0.82 eV; (0/−1) at 1.18 eV.", "At a charge of +1, it has 2 As at 2.13 Å and 2 Sb at 2.28 Å, where Al had 2 As at 2.50 Å and 2 Sb at 2.63 Å. At a charge of 0, with one unpaired electron and 55% of the atoms' spin on one C and two As, it has 2 As at 2.19 Å and 2 Sb at 2.30 Å, where Al had 2 As at 2.50 Å and 2 Sb at 2.63 Å. At a charge of −1, it has 2 As at 2.27 Å and 2 Sb at 2.32 Å, where Al had 2 As at 2.50 Å and 2 Sb at 2.63 Å.", "These energies put the crystal 37 meV per atom above its competing phases of other formulas, so it is taken as level with them, which narrows the chemical potentials' range or fixes them.", "At a charge of 0 the defect can capture a hole from the valence-band top, which frees 0.81 eV. The atoms then move, by 1.6 amu^½ Å in mass-weighted distance, and give 0.12 eV to phonons, so the emission peaks at 0.69 eV. Of that relaxation, 0.03 eV is the correction for the cell's size, mostly for the ions' polarisation beyond it. The motion and its forces are only those within the cell. By the forces that set off that motion, the phonons' mean energy is 32 meV, and so the Huang–Rhys factor is 3.8. That makes the band 0.15 eV wide at half its height in the cold, and 0.20 eV at 300 K. The two states' parabolas cross 0.98 eV up, which is the classical barrier to capture without light. Any error in HSE06's gap passes into these energies. Stiff modes rule the phonons' mean energy, so the Huang–Rhys factor is a lower bound. In our tests of an earlier version of this method in GaN, emission peaks were 0.15 to 0.9 eV too low, or 4 to 26% of its gap.", "These further numbers aren't settled. At a charge of 0 the search for a trapped electron found one that is bound by 0.60 eV, but only 22% of it lies on its leading atom. The distortion that traps the electron costs 0.31 eV, so that its light would peak at 0.42 eV.", "The chemical potentials rest on energies at 0 K in r²SCAN+rVV10, by our DFT code, of the elements, the host and any competing phases, each relaxed within its symmetry and searched for lower magnetic states in small cells. Those phases were picked from lists of known and predicted crystals by earlier calculations and learned potentials' estimates, so one may have been missed. Unmeasured cells that seem to be only the host with a little of the guest weren't counted."], "on HSE06": ["Our DFT code then relaxed the perfect cell and three of the defect's structures in HSE06, on the same lattice but without dispersion forces. The perfect cell's atoms moved by up to 0.01 Å, which gained 0.01 eV, and the defect's structures were given the same moves beforehand. The valence-band top and the gap of 1.34 eV are HSE06's by our DFT code for the crystal's own cell, whose atoms were relaxed likewise, but on a k-mesh and with its symmetry kept. That widened the gap by 0.01 eV.", "At each structure's end our DFT code searched for a lower electronic state, with the net spin free. The atoms were held in that search, so it can miss a state that is lower only once they have moved. For the states that count it found none more than 0.03 eV lower.", "With r²SCAN+rVV10, VASP also relaxed the states that are stable or nearly so in a larger supercell, of 96 atoms whose images lie 14.5 Å apart, and corrected them likewise. That changed their energies by −0.01 eV at +1, −0.02 eV at 0 and −0.04 eV at −1. In that cell they and the perfect crystal were last relaxed with four k-points in place of one, which by itself changed their energies by up to 0.13 eV. HSE06 wasn't run in that cell, and its energies at those charges are given the same changes. Any other charge takes the change of the nearest one that was repeated.", "As the Fermi level rises through the gap, the defect's charge goes from +1 to 0, then −1. (+1/0) lies 0.90 eV above the valence-band top and 0.44 eV below the conduction-band bottom. (0/−1) lies 1.21 eV above the valence-band top and 0.13 eV below the conduction-band bottom.", "Counting from the valence-band top, the study from r²SCAN+rVV10's energies, in HSE06's gap of 1.33 eV on r²SCAN's structure, has (+1/0) at 0.81 eV; (0/−1) at 1.17 eV.", "At a charge of +1, it has 2 As at 2.13 Å and 2 Sb at 2.27 Å, where Al had 2 As at 2.50 Å and 2 Sb at 2.62 Å. At a charge of 0, with one unpaired electron and 54% of the atoms' spin on two As, one C and two Sb, it has 2 As at 2.20 Å and 2 Sb at 2.29 Å, where Al had 2 As at 2.50 Å and 2 Sb at 2.62 Å. At a charge of −1, it has 2 As at 2.29 Å and 2 Sb at 2.31 Å, where Al had 2 As at 2.50 Å and 2 Sb at 2.62 Å.", "The defect's own relaxation in HSE06 gained 0.01 eV at +1, 0.01 eV at 0 and 0.01 eV at −1.", "At a charge of 0 the defect can capture a hole from the valence-band top, which frees 0.90 eV. The atoms then move, by 1.6 amu^½ Å in mass-weighted distance, and give 0.16 eV to phonons, so the emission peaks at 0.73 eV. Of that relaxation, 0.03 eV is the correction for the cell's size, mostly for the ions' polarisation beyond it. The motion and its forces are only those within the cell. By the forces that set off that motion, the phonons' mean energy is 31 meV, and so the Huang–Rhys factor is 5.2. That makes the band 0.17 eV wide at half its height in the cold, and 0.23 eV at 300 K. The two states' parabolas cross 0.83 eV up, which is the classical barrier to capture without light. Any error in HSE06's gap passes into these energies. Stiff modes rule the phonons' mean energy, so the Huang–Rhys factor is a lower bound. This hybrid's light, as it's calculated here, wasn't checked against measurement."], "on DD-RSH-CAM": ["Our DFT code then relaxed the perfect cell and three of the defect's structures in DD-RSH-CAM, on the same lattice but without dispersion forces. The perfect cell's atoms moved by up to 0.01 Å, which gained 0.01 eV, and the defect's structures were given the same moves beforehand. The valence-band top and the gap of 1.42 eV are DD-RSH-CAM's by our DFT code for the crystal's own cell, whose atoms were relaxed likewise, but on a k-mesh and with its symmetry kept. That widened the gap by 0.01 eV. DD-RSH-CAM's share of exact exchange falls from 100% at short range to 11% at long range, which is the inverse of the crystal's electronic permittivity, and is half way between at 0.4 Å.", "At each structure's end our DFT code searched for a lower electronic state, with the net spin free. The atoms were held in that search, so it can miss a state that is lower only once they have moved. For the states that count it found none more than 0.03 eV lower.", "With r²SCAN+rVV10, VASP also relaxed the states that are stable or nearly so in a larger supercell, of 96 atoms whose images lie 14.5 Å apart, and corrected them likewise. That changed their energies by −0.01 eV at +1, −0.02 eV at 0 and −0.04 eV at −1. In that cell they and the perfect crystal were last relaxed with four k-points in place of one, which by itself changed their energies by up to 0.13 eV. DD-RSH-CAM wasn't run in that cell, and its energies at those charges are given the same changes. Any other charge takes the change of the nearest one that was repeated.", "As the Fermi level rises through the gap, the defect's charge goes from +1 to 0, then −1. (+1/0) lies 0.86 eV above the valence-band top and 0.56 eV below the conduction-band bottom. (0/−1) lies 1.19 eV above the valence-band top and 0.23 eV below the conduction-band bottom.", "Counting from the valence-band top, the study from r²SCAN+rVV10's energies, in HSE06's gap of 1.3 eV, has (+1/0) at 0.81 eV; (0/−1) at 1.17 eV. That puts (+1/0) 0.52 eV and (0/−1) 0.17 eV below HSE06's conduction-band bottom.", "At a charge of +1, it has 2 As at 2.13 Å and 2 Sb at 2.27 Å, where Al had 2 As at 2.50 Å and 2 Sb at 2.62 Å. At a charge of 0, with one unpaired electron and 55% of the atoms' spin on one C, two As and two Sb, it has 2 As at 2.19 Å and 2 Sb at 2.29 Å, where Al had 2 As at 2.50 Å and 2 Sb at 2.62 Å. At a charge of −1, it has 2 As at 2.28 Å and 2 Sb at 2.30 Å, where Al had 2 As at 2.50 Å and 2 Sb at 2.62 Å.", "The defect's own relaxation in DD-RSH-CAM gained 0.01 eV at +1, 0.01 eV at 0 and 0.01 eV at −1.", "At a charge of 0 the defect can capture a hole from the valence-band top, which frees 0.86 eV. The atoms then move, by 1.6 amu^½ Å in mass-weighted distance, and give 0.16 eV to phonons, so the emission peaks at 0.70 eV. Of that relaxation, 0.03 eV is the correction for the cell's size, mostly for the ions' polarisation beyond it. The motion and its forces are only those within the cell. By the forces that set off that motion, the phonons' mean energy is 31 meV, and so the Huang–Rhys factor is 5.2. That makes the band 0.17 eV wide at half its height in the cold, and 0.23 eV at 300 K. The two states' parabolas cross 0.75 eV up, which is the classical barrier to capture without light. Any error in DD-RSH-CAM's gap passes into these energies. Stiff modes rule the phonons' mean energy, so the Huang–Rhys factor is a lower bound. This hybrid's light, as it's calculated here, wasn't checked against measurement."]}, "run_times": ["HSE06 single point, with a search for lower states, in our DFT code, 2 runs (48 atoms): 138 to 352 s each on 8 vCPUs (Intel Xeon).", "HSE06 relaxation, with a search for lower states, in our DFT code, 4 runs (48 atoms): 138 to 772 s each on 8 vCPUs (AMD EPYC, Intel Xeon).", "HSE06 band edges of the host in our DFT code, 2 runs (4 atoms): 13 s each on 16 vCPUs (Intel Xeon).", "HSE06 relaxation of the host's own cell in our DFT code (4 atoms): 9 s on 8 vCPUs (AMD EPYC).", "DD-RSH-CAM single point, with a search for lower states, in our DFT code, 2 runs (48 atoms): 182 to 261 s each on 8 vCPUs (AMD EPYC, Intel Xeon).", "DD-RSH-CAM relaxation, with a search for lower states, in our DFT code, 4 runs (48 atoms): 205 to 825 s each on 8 vCPUs (AMD EPYC, Intel Xeon).", "DD-RSH-CAM band edges of the host in our DFT code, 2 runs (4 atoms): 14 to 16 s each on 16 vCPUs (Intel Xeon).", "DD-RSH-CAM relaxation of the host's own cell in our DFT code (4 atoms): 16 s on 8 vCPUs (Intel Xeon).", "HSE06 single point of a reference in our DFT code, 2 runs (1 to 4 atoms): 7 to 16 s each on 8 vCPUs (AMD EPYC).", "r²SCAN+rVV10 single point, with a search for lower states, in our DFT code, 4 runs (48 atoms): 29 to 314 s each on 8 vCPUs (AMD EPYC, Intel Xeon).", "r²SCAN+rVV10 single point of a reference in our DFT code, 2 runs (1 to 4 atoms): 4 s each on 8 vCPUs (AMD EPYC).", "G₀W₀ of the host in our DFT code (4 atoms): 9 s on 16 vCPUs (AMD EPYC).", "G₀W₀ of a doped supercell in our DFT code (48 atoms): 42 s on 16 vCPUs (AMD EPYC)."]}